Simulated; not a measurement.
{"series": "Ions by the loss of H from IrH2Fₙ, in the gas", "what_changes": "the number of F ligands, n", "about": "These values are gathered from the members' own records, and the series may have further members that aren't given here. A pair of members is compared in the methods that have both. The methods disagree on it if two put it in opposite orders, each by more than any stated margin, and it's otherwise too close to tell if one is within that margin. Signs are counted likewise. A percentage is null where the mean size is within the margin. Agreement between methods doesn't show that they're right.", "quantities": [{"quantity": "the threshold at 0 K of dissociative attachment, with the electron on what is lost, in eV", "methods_and_checks": ["A threshold is the least energy that an electron has to bring for the parts at rest, with no barrier or resonance calculated, and a negative one means that the step gives out energy. Single points in PySCF, in a triple-zeta basis with diffuse functions (quadruple zeta for CCSD(T)), on ωB97X-D3(BJ) structures, with a shared spin–orbit shift and, unless the value is vertical, zero-point energy. A member may never have been made. Each ion has the lowest form that any start reached. Other isomers weren't searched for, and may lie lower. Thresholds of attachment aren't checked against measurements."], "members": [{"member": "e⁻ + IrH2 → IrH + H⁻", "ωB97M-V": 2.26, "PBE0-D3(BJ)": 2.4, "r²SCAN-D4": 2.44, "B2GP-PLYP-D3(BJ)": 2.49, "CCSD(T)": 2.38}, {"member": "e⁻ + IrH2F → IrHF + H⁻", "note": "The quartet of IrHF lies too close to its doublet to be sure of its spin.", "ωB97M-V": 2.33, "PBE0-D3(BJ)": 2.5, "r²SCAN-D4": 2.55, "B2GP-PLYP-D3(BJ)": 2.61, "CCSD(T)": 2.48}, {"member": "e⁻ + IrH2F2 → IrHF2 + H⁻", "ωB97M-V": 1.77, "PBE0-D3(BJ)": 1.91, "r²SCAN-D4": 1.87, "B2GP-PLYP-D3(BJ)": 2.0, "CCSD(T)": 1.83}], "agreement": {"margin": 0.05, "all methods": {"on_each_member's_sign": {"agree": 3, "disagree": 0}, "on_each_pair's_order": {"agree": 3, "disagree": 0}}, "PBE0-D3(BJ) against ωB97M-V": {"on_each_member's_sign": {"agree": 3, "disagree": 0}, "on_each_pair's_order": {"agree": 3, "disagree": 0}, "mean_difference": 0.15, "mean_absolute_difference_as_percent_of_the_mean_size": 7.1, "mean_absolute_difference_in_changes_between_members_as_percent_of_their_mean_size": 5.4}, "r²SCAN-D4 against ωB97M-V": {"on_each_member's_sign": {"agree": 3, "disagree": 0}, "on_each_pair's_order": {"agree": 3, "disagree": 0}, "mean_difference": 0.167, "mean_absolute_difference_as_percent_of_the_mean_size": 7.9, "mean_absolute_difference_in_changes_between_members_as_percent_of_their_mean_size": 21.4}, "B2GP-PLYP-D3(BJ) against ωB97M-V": {"on_each_member's_sign": {"agree": 3, "disagree": 0}, "on_each_pair's_order": {"agree": 3, "disagree": 0}, "mean_difference": 0.247, "mean_absolute_difference_as_percent_of_the_mean_size": 11.6, "mean_absolute_difference_in_changes_between_members_as_percent_of_their_mean_size": 8.9}, "CCSD(T) against ωB97M-V": {"on_each_member's_sign": {"agree": 3, "disagree": 0}, "on_each_pair's_order": {"agree": 3, "disagree": 0}, "mean_difference": 0.11, "mean_absolute_difference_as_percent_of_the_mean_size": 5.2, "mean_absolute_difference_in_changes_between_members_as_percent_of_their_mean_size": 16.1}}}, {"quantity": "the threshold at 0 K of dissociative ionisation, in eV", "methods_and_checks": ["A threshold is the least energy that an electron has to bring for the parts at rest, with no barrier or resonance calculated, and a negative one means that the step gives out energy. Single points in PySCF, in a triple-zeta basis with diffuse functions (quadruple zeta for CCSD(T)), on ωB97X-D3(BJ) structures, with a shared spin–orbit shift and, unless the value is vertical, zero-point energy. A member may never have been made. Each ion has the lowest form that any start reached. Other isomers weren't searched for, and may lie lower. The check that follows covers only the members that are marked as within it. On 16 measured thresholds of dissociative ionisation (of halomethanes, three hydrides and three carbonyls), ωB97M-V is off by a mean of 0.25 eV (2.1%), which passes the limit of 3% that was set beforehand, as do its trends."], "members": [{"member": "e⁻ + IrH2 → IrH⁺ + H + 2 e⁻", "ωB97M-V": 11.83, "PBE0-D3(BJ)": 11.8, "r²SCAN-D4": 11.95, "B2GP-PLYP-D3(BJ)": 11.82, "CCSD(T)": 11.84}, {"member": "e⁻ + IrH2F → IrHF⁺ + H + 2 e⁻", "ωB97M-V": 12.48, "PBE0-D3(BJ)": 12.42, "r²SCAN-D4": 12.53, "B2GP-PLYP-D3(BJ)": 12.53, "CCSD(T)": 12.6}, {"member": "e⁻ + IrH2F2 → IrHF2⁺ + H + 2 e⁻", "ωB97M-V": 12.96, "PBE0-D3(BJ)": 12.78, "r²SCAN-D4": 12.74, "B2GP-PLYP-D3(BJ)": 12.92, "CCSD(T)": 13.0}], "agreement": {"margin": 0.05, "all methods": {"on_each_member's_sign": {"agree": 3, "disagree": 0}, "on_each_pair's_order": {"agree": 3, "disagree": 0}}, "PBE0-D3(BJ) against ωB97M-V": {"on_each_member's_sign": {"agree": 3, "disagree": 0}, "on_each_pair's_order": {"agree": 3, "disagree": 0}, "mean_difference": -0.09, "mean_absolute_difference_as_percent_of_the_mean_size": 0.7, "mean_absolute_difference_in_changes_between_members_as_percent_of_their_mean_size": 13.3}, "r²SCAN-D4 against ωB97M-V": {"on_each_member's_sign": {"agree": 3, "disagree": 0}, "on_each_pair's_order": {"agree": 3, "disagree": 0}, "mean_difference": -0.0167, "mean_absolute_difference_as_percent_of_the_mean_size": 1.0, "mean_absolute_difference_in_changes_between_members_as_percent_of_their_mean_size": 30.1}, "B2GP-PLYP-D3(BJ) against ωB97M-V": {"on_each_member's_sign": {"agree": 3, "disagree": 0}, "on_each_pair's_order": {"agree": 3, "disagree": 0}, "mean_difference": 0.0, "mean_absolute_difference_as_percent_of_the_mean_size": 0.3, "mean_absolute_difference_in_changes_between_members_as_percent_of_their_mean_size": 8.0}, "CCSD(T) against ωB97M-V": {"on_each_member's_sign": {"agree": 3, "disagree": 0}, "on_each_pair's_order": {"agree": 3, "disagree": 0}, "mean_difference": 0.0567, "mean_absolute_difference_as_percent_of_the_mean_size": 0.5, "mean_absolute_difference_in_changes_between_members_as_percent_of_their_mean_size": 9.7}}}, {"quantity": "the threshold at 0 K of dissociative attachment, with the electron on what remains, in eV", "methods_and_checks": ["A threshold is the least energy that an electron has to bring for the parts at rest, with no barrier or resonance calculated, and a negative one means that the step gives out energy. Single points in PySCF, in a triple-zeta basis with diffuse functions (quadruple zeta for CCSD(T)), on ωB97X-D3(BJ) structures, with a shared spin–orbit shift and, unless the value is vertical, zero-point energy. A member may never have been made. Each ion has the lowest form that any start reached. Other isomers weren't searched for, and may lie lower. Thresholds of attachment aren't checked against measurements."], "members": [{"member": "e⁻ + IrH2 → IrH⁻ + H", "note": "In the reference determinant of B2GP-PLYP-D3(BJ), IrH⁻ is a mixture of spins (⟨S²⟩ is 1.06, against 0.75 for a pure doublet), which makes B2GP-PLYP-D3(BJ) less sure.", "ωB97M-V": 1.89, "PBE0-D3(BJ)": 1.8, "r²SCAN-D4": 1.82, "B2GP-PLYP-D3(BJ)": 1.82, "CCSD(T)": 1.68}, {"member": "e⁻ + IrH2F → IrHF⁻ + H", "ωB97M-V": 0.52, "PBE0-D3(BJ)": 0.57, "r²SCAN-D4": 0.63, "B2GP-PLYP-D3(BJ)": 0.49, "CCSD(T)": 0.56}, {"member": "e⁻ + IrH2F2 → IrHF2⁻ + H", "ωB97M-V": 0.1, "PBE0-D3(BJ)": 0.19, "r²SCAN-D4": 0.35, "B2GP-PLYP-D3(BJ)": 0.07, "CCSD(T)": 0.1}], "agreement": {"margin": 0.05, "all methods": {"on_each_member's_sign": {"agree": 3, "disagree": 0}, "on_each_pair's_order": {"agree": 3, "disagree": 0}}, "PBE0-D3(BJ) against ωB97M-V": {"on_each_member's_sign": {"agree": 3, "disagree": 0}, "on_each_pair's_order": {"agree": 3, "disagree": 0}, "mean_difference": 0.0167, "mean_absolute_difference_as_percent_of_the_mean_size": 9.2, "mean_absolute_difference_in_changes_between_members_as_percent_of_their_mean_size": 10.1}, "r²SCAN-D4 against ωB97M-V": {"on_each_member's_sign": {"agree": 3, "disagree": 0}, "on_each_pair's_order": {"agree": 3, "disagree": 0}, "mean_difference": 0.0967, "mean_absolute_difference_as_percent_of_the_mean_size": 17.1, "mean_absolute_difference_in_changes_between_members_as_percent_of_their_mean_size": 17.9}, "B2GP-PLYP-D3(BJ) against ωB97M-V": {"on_each_member's_sign": {"agree": 3, "disagree": 0}, "on_each_pair's_order": {"agree": 3, "disagree": 0}, "mean_difference": -0.0433, "mean_absolute_difference_as_percent_of_the_mean_size": 5.2, "mean_absolute_difference_in_changes_between_members_as_percent_of_their_mean_size": 2.2}, "CCSD(T) against ωB97M-V": {"on_each_member's_sign": {"agree": 3, "disagree": 0}, "on_each_pair's_order": {"agree": 3, "disagree": 0}, "mean_difference": -0.0567, "mean_absolute_difference_as_percent_of_the_mean_size": 10.0, "mean_absolute_difference_in_changes_between_members_as_percent_of_their_mean_size": 14.0}}}]}